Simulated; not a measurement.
{"formula": "Cs2Na2B10O17", "space_group": "C2/c", "property": "electric field gradients and quadrupole couplings", "method": {"name": "r²SCAN", "program": "dft", "known_error": "In our tests on 74 crystals, 83 quadrupole couplings of various elements lay typically 10% from the measured ones, and within 25% four times in five, though small ones can be far off."}, "notes": ["The gradients are for atoms at rest. Vzz is the tensor's principal value of largest size. A coupling is the size of eQVzz/h, for the isotope's tabulated quadrupole moment Q (Stone, IAEA, INDC(NDS)-0833, 2021). A site's number counts its element's sites in the structure's order.", "The remaining notes are on the crystal's structure and ground state.", "The gap in r²SCAN is typically 20 to 30% too narrow, by our tests."], "structure": {"cell": {"a": 21.751, "b": 6.574, "c": 11.062, "beta": 105.41}, "sites": [["Cs", "8f", 0.0616, 0.1929, 0.0977], ["Na", "8f", 0.2339, 0.0405, 0.184], ["B", "8f", 0.0558, 0.2994, 0.7381], ["B", "8f", 0.1463, 0.3204, 0.6434], ["B", "8f", 0.1566, 0.1365, 0.8523], ["B", "8f", 0.168, 0.2221, 0.4396], ["B", "8f", 0.1814, 0.4273, 0.007], ["O", "4e", 0, 0.6119, 0.25], ["O", "8f", 0.0791, 0.3621, 0.6422], ["O", "8f", 0.0853, 0.1565, 0.8226], ["O", "8f", 0.1462, 0.1761, 0.5404], ["O", "8f", 0.1733, 0.0818, 0.3533], ["O", "8f", 0.1747, 0.4825, 0.1216], ["O", "8f", 0.1818, 0.2262, 0.979], ["O", "8f", 0.1822, 0.2333, 0.7596], ["O", "8f", 0.185, 0.4222, 0.4201]], "relaxed_in": "r²SCAN", "starting_structure": "a measured one from the Crystallography Open Database"}, "values": {"sites": {"Cs": {"Vzz_1e21_V_per_m2": -4.97, "asymmetry": 0.58, "isotope": "133Cs", "quadrupole_coupling_size_MHz": 0.413, "highest_NQR_line_MHz": 0.085}, "Na": {"Vzz_1e21_V_per_m2": -1.31, "asymmetry": 0.74, "isotope": "23Na", "quadrupole_coupling_size_MHz": 3.29, "highest_NQR_line_MHz": 1.79}, "B1": {"Vzz_1e21_V_per_m2": 2.58, "asymmetry": 0.19, "Vzz_axis": "at 87° to its shortest bond (to O)", "isotope": "11B", "quadrupole_coupling_size_MHz": 2.53, "highest_NQR_line_MHz": 1.27}, "B2": {"Vzz_1e21_V_per_m2": -0.5, "asymmetry": 0.36, "Vzz_axis": "at 21° to its shortest bond (to O)", "isotope": "11B", "quadrupole_coupling_size_MHz": 0.488, "highest_NQR_line_MHz": 0.249}, "B3": {"Vzz_1e21_V_per_m2": -0.41, "asymmetry": 0.62, "Vzz_axis": "at 15° to its shortest bond (to O)", "isotope": "11B", "quadrupole_coupling_size_MHz": 0.402, "highest_NQR_line_MHz": 0.213}, "B4": {"Vzz_1e21_V_per_m2": 2.5, "asymmetry": 0.29, "Vzz_axis": "at 90° to its shortest bond (to O)", "isotope": "11B", "quadrupole_coupling_size_MHz": 2.46, "highest_NQR_line_MHz": 1.25}, "B5": {"Vzz_1e21_V_per_m2": 2.64, "asymmetry": 0.3, "Vzz_axis": "at 89° to its shortest bond (to O)", "isotope": "11B", "quadrupole_coupling_size_MHz": 2.59, "highest_NQR_line_MHz": 1.31}, "O1": {"Vzz_1e21_V_per_m2": 9.33, "asymmetry": 0.69, "isotope": "17O", "quadrupole_coupling_size_MHz": 5.78, "highest_NQR_line_MHz": 1.61}, "O2": {"Vzz_1e21_V_per_m2": 7.56, "asymmetry": 0.44, "isotope": "17O", "quadrupole_coupling_size_MHz": 4.68, "highest_NQR_line_MHz": 1.36}, "O3": {"Vzz_1e21_V_per_m2": 7.85, "asymmetry": 0.7, "isotope": "17O", "quadrupole_coupling_size_MHz": 4.86, "highest_NQR_line_MHz": 1.35}, "O4": {"Vzz_1e21_V_per_m2": 8.03, "asymmetry": 0.25, "isotope": "17O", "quadrupole_coupling_size_MHz": 4.97, "highest_NQR_line_MHz": 1.47}, "O5": {"Vzz_1e21_V_per_m2": 8.44, "asymmetry": 0.11, "isotope": "17O", "quadrupole_coupling_size_MHz": 5.23, "highest_NQR_line_MHz": 1.56}, "O6": {"Vzz_1e21_V_per_m2": 8.24, "asymmetry": 0.58, "isotope": "17O", "quadrupole_coupling_size_MHz": 5.1, "highest_NQR_line_MHz": 1.45}, "O7": {"Vzz_1e21_V_per_m2": 9.31, "asymmetry": 0.54, "isotope": "17O", "quadrupole_coupling_size_MHz": 5.76, "highest_NQR_line_MHz": 1.64}, "O8": {"Vzz_1e21_V_per_m2": 10.0, "asymmetry": 0.7, "isotope": "17O", "quadrupole_coupling_size_MHz": 6.22, "highest_NQR_line_MHz": 1.73}, "O9": {"Vzz_1e21_V_per_m2": 7.99, "asymmetry": 0.55, "isotope": "17O", "quadrupole_coupling_size_MHz": 4.95, "highest_NQR_line_MHz": 1.41}}}, "ground_state": {"method": "r²SCAN", "program": "dft", "energy_above_hull_meV_per_atom": 0, "magnetic_order": "none"}, "notes_on_the_results": {"notes": ["By Löwdin's projections, B1's p orbital along the axis of Vzz holds 0.53 electrons, and the two across it 0.62 each on average; B4's p orbital along the axis of Vzz holds 0.53 electrons, and the two across it 0.61 each on average; B5's p orbital along the axis of Vzz holds 0.51 electrons, and the two across it 0.62 each on average. These counts move charge from anions to cations, so they compare only between sites with like neighbours, and to about 0.03 electron. In our tests an imbalance of under 0.2 electron followed the gradient poorly."]}, "run_times": {"this_property": ["r²SCAN single point with electric field gradients (62 atoms, 72 k-points): 21 s on 16 vCPUs (AMD EPYC).", "r²SCAN single point (62 atoms, 72 k-points): 46 s on 16 vCPUs (AMD EPYC).", "Together these used 18 vCPU-minutes."]}}